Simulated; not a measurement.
{"formula": "C9H12N2O6", "space_group": "P1", "property": "relaxed structure and formation energy", "method": {"name": "r²SCAN+rVV10", "program": "dft", "known_error": "On molecular and organic crystals with hydrogen in our tests, none with a Hubbard U, it put 14 formation energies 0.1 eV per atom below their measured enthalpies, and made volumes 5% too small, on average. Its competing phases and elements may have used any of our builds. Put on one zero, their energies agreed within 0.13 meV per atom in nine of ten, but about one magnetic run in fifty ended in another state."}, "notes": ["The hull is built from a list of measured and predicted phases of these elements, in the same method. Most of those were relaxed by a learned potential and then loosely by DFT, which in a few left the potential's cell as it was.", "The formation energy leaves out zero-point energy, which matters with so much hydrogen, and in our tests those of compounds rich in N–H bonds lay 0.06 to 0.19 eV per atom below their measured enthalpies.", "The cohesive energy is relative to free atoms, and not to free molecules.", "An organic compound can lie far above the hull and still keep, since its bonds change only over high barriers.", "The groups are judged by their atoms' distances, and leave out bonds to metals.", "A label such as C1 counts that element's sites, in the structure's order.", "The formation energy is relative to graphite, H₂ molecules, O₂ molecules and N₂ molecules.", "Our list of phases has no other structure of this formula, so none was compared.", "In a crystal of molecules, the gap in r²SCAN+rVV10 was typically 35 to 45% narrower than by G₀W₀ in our tests."], "structure": {"cell": {"a": 5.014, "b": 6.853, "c": 14.604, "alpha": 82.75, "beta": 87.6, "gamma": 72.18}, "sites": [["C", "1a", 0, 0, 0], ["C", "1a", 0.0026, 0.7912, 0.1435], ["C", "1a", 0.2954, 0.7362, 0.1014], ["C", "1a", 0.2948, 0.1479, 0.5015], ["C", "1a", 0.3109, 0.0361, 0.3532], ["C", "1a", 0.3486, 0.3967, 0.6093], ["C", "1a", 0.3508, 0.8517, 0.427], ["C", "1a", 0.4202, 0.5083, 0.0971], ["C", "1a", 0.4095, 0.1838, 0.4035], ["C", "1a", 0.4546, 0.1981, 0.5746], ["C", "1a", 0.4861, 0.8604, 0.8039], ["C", "1a", 0.5706, 0.1069, 0.8979], ["C", "1a", 0.6404, 0.6951, 0.4265], ["C", "1a", 0.7018, 0.0658, 0.6071], ["C", "1a", 0.7704, 0.2983, 0.7065], ["C", "1a", 0.8223, 0.9511, 0.9314], ["C", "1a", 0.8766, 0.0124, 0.0979], ["C", "1a", 0.8922, 0.7656, 0.8986], ["H", "1a", 0.0393, 0.0081, 0.6952], ["H", "1a", -0.0056, 0.1095, 0.269], ["H", "1a", 0.0379, 0.1472, 0.9749], ["H", "1a", 0.082, 0.643, 0.919], ["H", "1a", 0.0748, 0.2438, 0.5036], ["H", "1a", 0.1167, 0.4212, 0.3472], ["H", "1a", 0.192, 0.775, 0.4211], ["H", "1a", 0.2367, 0.1581, 0.8093], ["H", "1a", 0.2721, 0.4491, 0.0649], ["H", "1a", 0.4288, 0.7942, 0.1416], ["H", "1a", 0.4348, 0.9947, 0.2911], ["H", "1a", 0.4609, 0.4292, 0.1677], ["H", "1a", 0.4535, 0.5719, 0.6995], ["H", "1a", 0.5527, 0.5226, 0.3414], ["H", "1a", 0.6378, 0.1397, 0.4047], ["H", "1a", 0.639, 0.4039, -0.0082], ["H", "1a", 0.6467, 0.0642, 0.0982], ["H", "1a", 0.6656, 0.5817, 0.4879], ["H", "1a", 0.7912, 0.5798, 0.8121], ["H", "1a", 0.7929, 0.9136, 0.5853], ["H", "1a", 0.8012, 0.7716, 0.4297], ["H", "1a", 0.8889, 0.6933, 0.1197], ["H", "1a", 0.9019, 0.2791, 0.1138], ["H", "1a", 0.8716, 0.7131, 0.2674], ["O", "1a", 0.0143, 0.7736, 0.2397], ["O", "1a", 0.0259, 0.1354, 0.3313], ["O", "1a", 0.1272, 0.5292, 0.5874], ["O", "1a", 0.2646, 0.842, 0.0096], ["O", "1a", 0.3141, 0.39, 0.3627], ["O", "1a", 0.3357, 0.8176, 0.7493], ["O", "1a", 0.3155, 0.9336, 0.515], ["O", "1a", 0.4817, 0.2839, 0.9207], ["O", "1a", 0.675, 0.4671, 0.0448], ["O", "1a", 0.6924, 0.5959, 0.3446], ["O", "1a", 0.9104, 0.3381, 0.7661], ["O", "1a", 0.9866, 0.1388, 0.1452], ["N", "1a", 0.4208, 0.0503, 0.8338], ["N", "1a", 0.5226, 0.4313, 0.6743], ["N", "1a", 0.7299, 0.7217, 0.8368], ["N", "1a", 0.8548, 0.1143, 0.671]], "relaxed_in": "r²SCAN+rVV10", "before_relaxation": {"source": "a measured one from the Crystallography Open Database", "space_group": "P1", "cell": {"a": 5.132, "b": 6.916, "c": 14.917, "alpha": 83.31, "beta": 88.39, "gamma": 71.83}, "sites": [["C", "1a", 0, 0, 0], ["C", "1a", 0.0024, 0.7951, 0.1411], ["C", "1a", 0.2884, 0.7407, 0.1001], ["C", "1a", 0.3265, 0.145, 0.4989], ["C", "1a", 0.3427, 0.0307, 0.3541], ["C", "1a", 0.3732, 0.3919, 0.6068], ["C", "1a", 0.3849, 0.8526, 0.4255], ["C", "1a", 0.4195, 0.5136, 0.0997], ["C", "1a", 0.4321, 0.1812, 0.4028], ["C", "1a", 0.484, 0.1955, 0.5723], ["C", "1a", 0.4965, 0.8594, 0.8036], ["C", "1a", 0.5789, 0.1019, 0.8986], ["C", "1a", 0.6658, 0.693, 0.4255], ["C", "1a", 0.724, 0.0645, 0.604], ["C", "1a", 0.7871, 0.2938, 0.7047], ["C", "1a", 0.823, 0.9482, 0.9314], ["C", "1a", 0.8803, 0.0121, 0.0951], ["C", "1a", 0.8947, 0.7654, 0.8987], ["H", "1a", 0.0252, 0.0277, 0.688], ["H", "1a", 0.0276, 0.0938, 0.2831], ["H", "1a", 0.0325, 0.1296, 0.9781], ["H", "1a", 0.0571, 0.6662, 0.9188], ["H", "1a", 0.1322, 0.2247, 0.5019], ["H", "1a", 0.1692, 0.4265, 0.367], ["H", "1a", 0.2437, 0.7869, 0.4189], ["H", "1a", 0.2846, 0.138, 0.8127], ["H", "1a", 0.2938, 0.4567, 0.0728], ["H", "1a", 0.4055, 0.7948, 0.1342], ["H", "1a", 0.4543, 0.9931, 0.3007], ["H", "1a", 0.4572, 0.4491, 0.1613], ["H", "1a", 0.4816, 0.5421, 0.6937], ["H", "1a", 0.6013, 0.5355, 0.3422], ["H", "1a", 0.6329, 0.1383, 0.4048], ["H", "1a", 0.6462, 0.428, 0.0029], ["H", "1a", 0.6793, 0.057, 0.0946], ["H", "1a", 0.6813, 0.5908, 0.4772], ["H", "1a", 0.7872, 0.602, 0.8175], ["H", "1a", 0.7926, 0.938, 0.582], ["H", "1a", 0.8053, 0.7584, 0.4318], ["H", "1a", 0.9029, 0.7063, 0.1223], ["H", "1a", 0.9195, 0.26, 0.1207], ["H", "1a", 0.9265, 0.7047, 0.2564], ["O", "1a", 0.011, 0.7818, 0.2347], ["O", "1a", 0.0606, 0.127, 0.3315], ["O", "1a", 0.1576, 0.5236, 0.585], ["O", "1a", 0.2574, 0.8389, 0.0101], ["O", "1a", 0.3351, 0.3857, 0.3635], ["O", "1a", 0.3541, 0.8173, 0.7485], ["O", "1a", 0.3544, 0.9325, 0.5119], ["O", "1a", 0.4885, 0.277, 0.9209], ["O", "1a", 0.6676, 0.4708, 0.0502], ["O", "1a", 0.7149, 0.5942, 0.3453], ["O", "1a", 0.9177, 0.3348, 0.7645], ["O", "1a", 0.9894, 0.14, 0.1413], ["N", "1a", 0.4306, 0.0462, 0.8345], ["N", "1a", 0.5396, 0.4265, 0.6719], ["N", "1a", 0.7345, 0.721, 0.8363], ["N", "1a", 0.8718, 0.1153, 0.6694]]}}, "values": {"formation_energy_eV_per_atom": -0.492, "energy_above_hull_meV_per_atom": 202, "cohesive_energy_eV_per_atom": 4.77, "band_gap_eV": 3.33, "gap_is_direct": true, "least_direct_gap_eV": 3.33, "density_g_per_cm3": 1.71, "volume_Å3_per_atom": 8.17, "magnetic_order": "none", "covalent_groups_of_non_metals_per_formula_unit": {"C9H12N2O6": 1}, "dimensions_of_bonding": 0, "is_polar": true, "nearest_neighbours_Å": {"H–O": 0.98, "H–N": 1.03, "C–H": 1.08, "C–O": 1.22, "C–C": 1.35}, "neighbours": {"C1, C2, C3, C4, C5, C7, C9 and C17": "1 H at 1.09 to 1.10 Å, 1 O at 1.40 to 1.45 Å and 2 C at 1.49 to 1.54 Å", "C6 and C12": "1 O at 1.22 to 1.24 Å, 1 N at 1.39 to 1.40 Å and 1 C at 1.44 to 1.45 Å", "C8 and C13": "2 H at 1.09 to 1.10 Å (107 to 108° apart), 1 O at 1.43 Å and 1 C at 1.50 to 1.52 Å (O–C–C 110 to 112°)", "C10 and C16": "3 C at 1.35 to 1.50 Å", "C11 and C15": "1 O at 1.24 to 1.25 Å and 2 N at 1.36 Å", "C14 and C18": "1 H at 1.08 to 1.09 Å, 1 C at 1.35 to 1.36 Å and 1 N at 1.36 to 1.37 Å (C–C–N 122°)", "H1, H8, H13 and H19": "1 N at 1.03 Å, facing 1 O at 1.79 to 1.84 Å (N–H···O 173 to 178°)", "H2": "1 O at 0.98 Å, facing 1 O at 1.79 Å (O–H···O 159°)", "H3, H4, H5, H7, H9, H10, H11, H12, H15, H17, H18, H20, H21 and H22": "1 C at 1.08 to 1.10 Å", "H6": "1 O at 0.98 Å, facing 1 O at 2.10 Å (O–H···O 155°)", "H14, H16, H23 and H24": "1 O at 0.98 to 0.99 Å, facing 1 O at 1.69 to 1.75 Å (O–H···O 157 to 167°)", "O1, O2, O5, O9, O10 and O12": "1 H at 0.98 to 0.99 Å and 1 C at 1.40 to 1.43 Å", "O3, O6, O8 and O11": "1 C at 1.22 to 1.25 Å", "O4 and O7": "2 C at 1.43 to 1.45 Å (110° apart)", "N1, N2, N3 and N4": "1 H at 1.03 Å and 2 C at 1.36 to 1.40 Å (C–N–C 122 to 126°)"}, "lowest_mixture_of_other_formulas": [{"formula": "(NH4)4(CO3)(HCO3)2·H2O", "space_group": "Fmm2", "share_of_atoms": 0.638, "formation_energy_eV_per_atom": -0.915, "structure_is_from": "the Materials Project"}, {"formula": "C", "share_of_atoms": 0.259}, {"formula": "H2O", "space_group": "R-3", "share_of_atoms": 0.103, "formation_energy_eV_per_atom": -1.067, "structure_is_from": "the Materials Project"}], "energy_above_that_mixture_meV_per_atom": 202}, "measured": ["Measured at an unlisted temperature: a = 5.132 Å, b = 6.916 Å, c = 14.917 Å, α = 83.31°, β = 88.39° and γ = 71.83° (Hempel et al., Acta Crystallographica C, 1997; COD 2006667). The relaxed volume is 5.1% smaller. In the measured cell, the relaxed fractional coordinates put every atom but H within 0.15 Å of its measured place, and every H within 0.39 Å. A measured place of H is often rough, above all where it was found with X-rays, which hardly see H and put it too near the atom that it is bonded to."], "notes_on_the_results": {"notes": ["DFT reaches this structure both by itself and after a learned potential has taken the relaxation's first steps. No distortion of lower symmetry was looked for, except any that an order of spins or orbitals brings, so the crystal may be unstable against one.", "Its volume ends 5% smaller than in the measured structure from which it began. The calculation leaves out thermal and zero-point expansion.", "The strongest bonds, judged by their lengths, form separate C₉H₁₂O₆N₂ groups, and the shortest contact between those is H–O at 1.69 Å. Between atoms other than H it is O–O at 2.62 Å.", "No moments survive from a start with parallel spins.", "The band gap is direct, at the zone-boundary point k = (0.5, 0.5, 0). The conduction bands are as low at the zone-boundary point k = (0, 0, 0.5), to within 0.01 eV. Here k is in the reciprocal axes of the conventional cell."]}, "run_times": {"relaxation_and_ground_state": ["The learned potential PET-MAD, first guess at the structure, which DFT may not use (58 atoms): 46 s on 4 vCPUs (AMD EPYC).", "r²SCAN+rVV10 single point, 2 runs (58 atoms, 24 k-points, spin-polarised): 28 s each on 16 vCPUs (Intel Xeon).", "r²SCAN+rVV10 relaxation, 4 runs (58 atoms): from 26 s (16 k-points, 9 steps) to 74 s (24 k-points, 13 steps) on 16 vCPUs, summing to 2.8 min.", "r²SCAN+rVV10 single point with band energies, 2 runs (58 atoms, 24 k-points): 18 s (bands at 14 k-points) and 23 s (bands at 69 k-points) on 16 vCPUs.", "Together these used 73 vCPU-minutes."]}}